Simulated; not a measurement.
{"formula": "VNi2Cu", "space_group": "P4/mmm", "property": "magnetic ground state among collinear orders", "method": {"name": "r²SCAN", "program": "dft", "known_error": "On metals of V to Ni other than oxides and halides in our tests, it told rightly whether a magnet has a net moment or is an antiferromagnet in 82 of 96, made strong magnets' net moments 14% too large on average, and gave moments to 13 of 22 that have no magnetic order. Its competing phases and elements may have used any of our builds. Put on one zero, their energies agreed within 0.13 meV per atom in nine of ten, but about one magnetic run in fifty ended in another state."}, "notes": ["The moments are spins alone, and a site's is that within a sphere whose radius is about 0.4 of its atom's shortest bond."], "caution": "Some of these results are doubtful; see the notes after them.", "structure": {"cell": {"a": 2.538, "c": 6.993}, "sites": [["V", "1a", 0, 0, 0], ["Ni", "2h", 0.5, 0.5, 0.2515], ["Cu", "1b", 0, 0, 0.5]], "relaxed_in": "r²SCAN", "starting_structure": "a calculated one from the Alexandria database"}, "values": {"magnetic_order": "ferromagnetic", "kind_of_order_is_decided_in_this_method": false, "net_moment_μB_per_formula_unit": 0.19, "magnetisation_T": 0.049, "site_moments_μB": {"V": 0.03, "Ni": 0.08}, "spin_polarisation_at_fermi_level_percent": -18, "list_of_orders": [{"order": "parallel spins", "energy_meV_per_magnetic_atom": 0}, {"order": "no moments", "energy_meV_per_magnetic_atom": 0.7}]}, "ground_state": {"method": "r²SCAN", "program": "dft", "energy_above_hull_meV_per_atom": 90}, "notes_on_the_results": {"notes": ["By their coarse meshes of k-points, the list's energies can be several meV off.", "The polarisation is averaged over about 0.1 eV, and is negative since it favours the minority spin.", "The magnetic order is undecided, since the lowest states are too close to rank with confidence. The values are for one of them. DFT often gives a metal weak moments that the real one lacks, so this one's may not be real.", "No state is clearly lower than this one, of those found from eight collinear starts. The list's distances and energies, per Ni, are from rougher runs with fewer k-points, on the structure relaxed from parallel spins. With the two compared states relaxed and with the full k-points, the best other state lies 0.4 meV per Ni higher. One rougher run, whose opposed spins are slight within the atomic spheres, ended 0.4 meV per Ni below parallel spins, and isn't counted among the other states."]}}